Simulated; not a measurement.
{"material": "WP₂ on β-Ga₂O₃(001)", "family": "contacts to zinc oxide and gallium oxide", "design": {"semiconductor": "beta-Ga2O3", "face": "(001)", "contact": "WP2"}, "name": "WP₂ on β-Ga₂O₃(001)", "semiconductor": "beta-Ga2O3", "semiconductor_face": "(001)", "contact": "WP2", "contact_structure": "relaxed from COD 1537273", "contact_space_group": "Cmc2_1", "spin": "none, so any magnetic order is left out", "terminating_element": null, "segregated_element": null, "method": "Periodic cells of alternating semiconductor and contact, each with two interfaces and its own orientation of the contact, which takes the strain. The learned potential PET-MAD chose each cell's endings and arrangement. The DFT code then relaxed all but the semiconductor's middle in r²SCAN (PAW, 480 eV). A barrier joins r²SCAN's Fermi level to the bulk's HSE06 band edges through the electrostatic potential in that middle. It and the interface energy are means of the cell's two interfaces. The interface energy is against the bulk semiconductor and the strained contact, whose strain energy is the learned potential's, at the chemical potentials given, which are in the middle of any range that is left free, and against the pure element for any added atoms. That with no reservoir has each cell at the potentials that favour it least, of those that the two crystals allow. A relaxation has settled once its forces are under 0.12 eV/Å and the next step promises under 0.03 eV, or once they are under 0.35 eV/Å and two steps have gained under 0.03 eV.", "check_against_measurements": {"summary": "This method failed its comparison with measurements on such contacts. Against published electron barriers of 28 contacts on ZnO and β-Ga₂O₃, it was 0.57 eV off (root mean square), and 0.28 eV too low on average. The difference between two contacts was 0.75 eV off, which is worse than the 0.25 eV of predicting none, as it makes barriers vary with the metal far more than measured ones do. Compounds and interface energies are unchecked. That comparison came before the search was made to favour stoichiometric faces, and a rerun of most of its cases was still worse than predicting none. The calculated gaps of ZnO and β-Ga₂O₃ are only 2.50 and 4.19 eV, against a measured 3.35 (as quoted in Allen's thesis, University of Canterbury, 2008) and 4.88 (as quoted by Mock et al., Physical Review B 96, 245205, 2017), so hole barriers are probably too low. So these values are this method's, and aren't known to be a real contact's.", "properties": {}}, "notes": ["with one cell, the barrier is that of the arrangement found, and another search could give a different one", "every interface is clean and at 0 K; the search lets the outer 3 to 4 Å of each crystal mix, which for a reactive metal can take up most or all of the contact, as that may be only 11 Å thick", "the search is short and can miss the lowest arrangement, and the barriers have no image lowering or band bending", "the k-mesh is shifted to leave out the zone's centre, so states at a band's very edge aren't sampled; a negative barrier means that the Fermi level lies in the band, and its size is rough", "in choosing the cells, any more or less O than a stoichiometric face has was priced at whichever end of the semiconductor's range of chemical potentials favours it least"], "caution": "Some of these results are doubtful; see the notes after them.", "electron_barrier_eV": 0.61, "hole_barrier_eV": 3.58, "hse06_band_gap_eV": 4.19, "interface_energy_J_per_m2": 1.69, "interface_energy_with_no_reservoir_J_per_m2": 1.75, "values_are": "means over the cells", "cells_without_a_result": 0, "barrier_standard_error_eV": 0.38, "barrier_standard_error_is": "from the difference between a cell's two interfaces", "chemical_potentials_against_the_elements_eV": {"Ga": -2.61, "O": -1.74, "W": -0.61, "P": -0.3}, "cells": [{"contact_face": "(001)", "contact_strains_percent": [5.8, -1.0], "area_angstrom2": 37.2, "formula": "Ga32O48P21W10", "electron_barrier_eV": 0.61, "hole_barrier_eV": 3.58, "interface_energy_J_per_m2": 1.69, "rough_electron_barriers_at_the_semiconductors_upper_and_lower_faces_from_the_field_in_its_middle_eV": [0.23, 0.99], "k_mesh": [4, 4, 1], "largest_force_eV_per_angstrom": 0.033, "relaxation_settled": true, "thickest_mixed_layer_angstrom": 0.0, "contact_atoms": 31, "contact_atoms_over_3.6_angstrom_from_the_semiconductors": 19, "structure_from_the_learned_potential": {"lattice_angstrom": [[-6.077, 0.0, 0.0], [1.519, -6.128, 0.0], [-2.094, -0.757, 35.683]], "species": ["P", "P", "P", "P", "W", "W", "P", "P", "O", "O", "Ga", "Ga", "O", "O", "Ga", "Ga", "O", "O", "O", "O", "Ga", "Ga", "O", "O", "Ga", "Ga", "O", "O", "O", "O", "Ga", "Ga", "O", "O", "Ga", "Ga", "O", "O", "O", "O", "Ga", "Ga", "O", "O", "Ga", "Ga", "O", "O", "O", "O", "Ga", "Ga", "O", "O", "Ga", "Ga", "O", "O", "O", "O", "Ga", "Ga", "O", "O", "Ga", "Ga", "O", "O", "O", "O", "Ga", "Ga", "O", "O", "Ga", "Ga", "O", "O", "O", "O", "Ga", "Ga", "O", "O", "Ga", "Ga", "O", "O", "P", "P", "P", "W", "W", "P", "P", "P", "P", "W", "W", "P", "P", "P", "P", "W", "W", "P", "P", "P", "P", "W", "W"], "cartesian_positions_angstrom": [[-2.409, -1.117, -14.434], [-1.578, -4.25, -14.345], [-5.321, -1.901, -13.427], [-4.624, -4.999, -13.346], [-3.13, -2.938, -13.025], [-2.44, -6.038, -12.874], [-0.136, -6.109, -12.136], [-1.004, -2.112, -12.124], [-2.936, -5.978, -10.838], [0.022, -5.767, -10.599], [-3.091, -2.754, -10.375], [-0.113, -2.81, -10.046], [-4.613, -3.736, -9.866], [-1.63, -3.78, -9.68], [-4.473, -5.612, -9.465], [-1.582, -5.658, -9.424], [-3.042, -1.428, -8.918], [0.008, -1.384, -8.855], [0.003, -5.507, -8.097], [-3.062, -5.511, -8.095], [-1.525, -1.267, -7.426], [-4.56, -1.303, -7.418], [-4.563, -3.199, -7.132], [-1.505, -3.166, -7.066], [-0.001, -4.185, -6.775], [-3.03, -4.144, -6.787], [0.003, -0.923, -6.273], [-3.048, -0.926, -6.284], [-3.039, -4.649, -5.038], [0.002, -4.663, -5.023], [0.0, -1.377, -4.484], [-3.038, -1.377, -4.484], [-4.557, -2.371, -4.196], [-1.519, -2.371, -4.196], [-4.557, -4.28, -3.866], [-1.519, -4.28, -3.866], [0.0, -0.043, -3.178], [-3.038, -0.043, -3.178], [-3.038, -4.115, -2.462], [0.0, -4.115, -2.462], [-3.038, -6.005, -1.775], [0.0, -6.005, -1.775], [-4.557, -1.787, -1.445], [-1.519, -1.787, -1.445], [-3.038, -2.78, -1.156], [0.0, -2.78, -1.156], [-4.557, -5.652, -0.616], [-1.519, -5.652, -0.616], [-3.038, -3.248, 0.616], [0.0, -3.248, 0.616], [-4.557, -6.119, 1.156], [-1.519, -6.119, 1.156], [-4.557, -0.985, 1.445], [-1.519, -0.985, 1.445], [-4.557, -2.894, 1.775], [-1.519, -2.894, 1.775], [-4.557, -4.785, 2.462], [-1.519, -4.785, 2.462], [-3.038, -2.729, 3.178], [0.0, -2.729, 3.178], [-3.038, -4.619, 3.866], [0.0, -4.619, 3.866], [-4.557, -0.401, 4.196], [-1.519, -0.401, 4.196], [-3.038, -1.394, 4.484], [0.0, -1.394, 4.484], [-4.554, -4.24, 5.035], [-1.522, -4.232, 5.028], [-3.038, -1.837, 6.287], [0.003, -1.846, 6.287], [-1.52, -4.742, 6.764], [-4.555, -4.739, 6.78], [-0.001, -5.72, 7.053], [-3.036, -5.703, 7.138], [-1.515, -1.472, 7.429], [-4.558, -1.472, 7.432], [-1.526, -3.405, 8.098], [-4.537, -3.392, 8.104], [-3.034, -1.376, 8.893], [0.019, -1.377, 8.896], [-0.013, -3.288, 9.377], [-3.042, -3.301, 9.407], [0.077, -5.162, 9.644], [-3.015, -5.133, 9.861], [-2.988, 0.018, 10.195], [-6.047, -0.033, 10.329], [-1.564, -2.93, 10.7], [-4.672, -3.082, 10.806], [-4.336, -1.72, 11.768], [-1.266, -2.664, 12.278], [-0.6, -5.685, 12.348], [-0.053, -0.68, 12.966], [0.787, -3.726, 13.015], [-2.862, -3.108, 13.768], [-3.668, 0.027, 13.864], [0.121, -2.299, 14.821], [0.904, -5.327, 14.827], [-2.099, -1.267, 15.362], [-1.316, -4.294, 15.397], [-4.46, -1.891, 16.375], [-3.694, -4.946, 16.39], [-1.456, -2.704, 17.277], [-0.687, -5.774, 17.272], [0.775, -3.739, 17.853], [0.014, -0.671, 17.835], [-2.91, -3.086, 18.872], [-3.673, -0.024, 18.851], [0.103, -2.278, 19.715], [0.901, -5.341, 19.768], [-2.078, -1.214, 20.329], [-1.342, -4.334, 20.365]]}, "structure_relaxed_in_r2scan": {"lattice_angstrom": [[-6.077, 0.0, 0.0], [1.519, -6.128, 0.0], [-2.052, -0.821, 35.646]], "species": ["P", "P", "P", "P", "W", "W", "P", "P", "O", "O", "Ga", "Ga", "O", "O", "Ga", "Ga", "O", "O", "O", "O", "Ga", "Ga", "O", "O", "Ga", "Ga", "O", "O", "O", "O", "Ga", "Ga", "O", "O", "Ga", "Ga", "O", "O", "O", "O", "Ga", "Ga", "O", "O", "Ga", "Ga", "O", "O", "O", "O", "Ga", "Ga", "O", "O", "Ga", "Ga", "O", "O", "O", "O", "Ga", "Ga", "O", "O", "Ga", "Ga", "O", "O", "O", "O", "Ga", "Ga", "O", "O", "Ga", "Ga", "O", "O", "O", "O", "Ga", "Ga", "O", "O", "Ga", "Ga", "O", "O", "P", "P", "P", "W", "W", "P", "P", "P", "P", "W", "W", "P", "P", "P", "P", "W", "W", "P", "P", "P", "P", "W", "W"], "cartesian_positions_angstrom": [[-2.405, -1.101, -14.45], [-1.626, -4.235, -14.35], [-5.336, -1.874, -13.415], [-4.622, -4.981, -13.317], [-3.162, -2.897, -13.025], [-2.46, -6.054, -12.852], [-0.138, -6.1, -12.128], [-1.014, -2.099, -12.139], [-2.933, -5.944, -10.795], [0.036, -5.78, -10.583], [-3.098, -2.78, -10.364], [-0.103, -2.792, -10.067], [-4.618, -3.734, -9.806], [-1.614, -3.766, -9.663], [-4.451, -5.611, -9.478], [-1.563, -5.645, -9.413], [-3.038, -1.425, -8.88], [0.014, -1.381, -8.832], [-0.002, -5.503, -8.076], [-3.055, -5.502, -8.079], [-1.525, -1.259, -7.435], [-4.554, -1.292, -7.425], [-4.562, -3.182, -7.079], [-1.505, -3.155, -7.035], [0.0, -4.175, -6.78], [-3.029, -4.137, -6.79], [0.004, -0.921, -6.26], [-3.046, -0.92, -6.265], [-3.038, -4.634, -5.023], [0.001, -4.646, -5.01], [0.0, -1.377, -4.484], [-3.038, -1.377, -4.484], [-4.557, -2.371, -4.196], [-1.519, -2.371, -4.196], [-4.557, -4.28, -3.866], [-1.519, -4.28, -3.866], [0.0, -0.043, -3.178], [-3.038, -0.043, -3.178], [-3.038, -4.115, -2.462], [0.0, -4.115, -2.462], [-3.038, -6.005, -1.775], [0.0, -6.005, -1.775], [-4.557, -1.787, -1.445], [-1.519, -1.787, -1.445], [-3.038, -2.78, -1.156], [0.0, -2.78, -1.156], [-4.557, -5.652, -0.616], [-1.519, -5.652, -0.616], [-3.038, -3.248, 0.616], [0.0, -3.248, 0.616], [-4.557, -6.119, 1.156], [-1.519, -6.119, 1.156], [-4.557, -0.985, 1.445], [-1.519, -0.985, 1.445], [-4.557, -2.894, 1.775], [-1.519, -2.894, 1.775], [-4.557, -4.785, 2.462], [-1.519, -4.785, 2.462], [-3.038, -2.729, 3.178], [0.0, -2.729, 3.178], [-3.038, -4.619, 3.866], [0.0, -4.619, 3.866], [-4.557, -0.401, 4.196], [-1.519, -0.401, 4.196], [-3.038, -1.394, 4.484], [0.0, -1.394, 4.484], [-4.556, -4.253, 5.022], [-1.523, -4.245, 5.016], [-3.04, -1.831, 6.274], [-0.002, -1.844, 6.272], [-1.526, -4.735, 6.772], [-4.563, -4.734, 6.788], [-0.008, -5.721, 7.02], [-3.042, -5.71, 7.088], [-1.518, -1.469, 7.438], [-4.562, -1.473, 7.436], [-1.535, -3.397, 8.088], [-4.539, -3.38, 8.082], [-3.042, -1.362, 8.869], [0.003, -1.366, 8.863], [-0.023, -3.273, 9.386], [-3.054, -3.296, 9.42], [0.087, -5.143, 9.616], [-3.024, -5.14, 9.811], [-2.982, 0.043, 10.187], [-6.052, -0.018, 10.334], [-1.567, -2.952, 10.684], [-4.646, -3.058, 10.749], [-4.318, -1.737, 11.784], [-1.276, -2.701, 12.286], [-0.596, -5.723, 12.323], [-0.06, -0.736, 12.932], [0.772, -3.765, 12.999], [-2.877, -3.163, 13.766], [-3.647, -0.045, 13.824], [0.108, -2.363, 14.838], [0.928, -5.368, 14.787], [-2.098, -1.319, 15.361], [-1.301, -4.35, 15.368], [-4.432, -1.939, 16.351], [-3.678, -5.0, 16.342], [-1.42, -2.742, 17.276], [-0.671, -5.828, 17.249], [0.798, -3.792, 17.83], [0.024, -0.726, 17.827], [-2.886, -3.142, 18.84], [-3.645, -0.055, 18.817], [0.119, -2.326, 19.708], [0.924, -5.392, 19.747], [-2.056, -1.257, 20.31], [-1.306, -4.373, 20.357]]}}], "notes_on_the_results": {"notes": ["at electron barriers under 0.31 eV the Fermi level is inside r²SCAN's own conduction band, whose electrons may hold the barrier up", "the search could add or remove atoms at the chemical potentials given, as if from a reservoir, and the interface energy includes what that gained; had the two crystals been their only source, with pure elements left over, the same cells would give 1.75 J/m², or less if those elements reacted in turn", "the valence edge is the highest level on the k-mesh, without spin–orbit coupling, so the gap and the hole barrier may be a little over this method's converged values"]}, "run_times": ["structure search with the learned potential PET-MAD (111 atoms): 529 s on 16 vCPUs (AMD EPYC).", "r²SCAN relaxation (111 atoms): 146 s on 16 vCPUs (Intel Xeon).", "r²SCAN single point (111 atoms): 436 s on 16 vCPUs (Intel Xeon)."]}